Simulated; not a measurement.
{"formula": "GeO2", "space_group": "P4_2/mnm", "property": "barrier to an atom's migration", "of": {"atom": "O", "mechanism": "interstitial", "path": "the easiest"}, "method": {"name": "r²SCAN in a supercell, on paths from nudged elastic bands in the learned potential PET-MAD", "program": "The DFT code, with UPET 0.3.1 and ASE 3.30 for the paths", "known_error": "For insulators' own interstitials we have compared only four barriers with measurements, and plain r²SCAN was 0.2 to 0.4 eV too low for F in three fluorites, and 0.06 for Ag in AgBr."}, "notes": ["The barrier is the least energy, above the lowest form of one isolated interstitial, at which the hops that were found join into an endless path. The energy to make the interstitial, its binding to other defects, and zero-point motion are left out.", "The supercell has 72 atoms and repeats every 8.8 Å, with the crystal's lattice held. The supercell is neutral, but its interstitial may pass charge to the crystal's bands, and a real one may be charged.", "The potential's own figures, the hops' lengths, the neighbours at the saddle and the size corrections come from structures that the learned potential PET-MAD relaxed and DFT didn't. The potential was trained on r²SCAN.", "Each energy has its own size correction, for the strain between the defect and its periodic copies, which the potential finds in a cell of 288 atoms.", "For such a defect a potential can be much farther from DFT than for a simple ion in a salt.", "The search follows a limited number of forms and hops, and can miss a lower path.", "Fixed settings of the search for hops, unless a run says otherwise: BFGS relaxes the defect's forms to 0.015 eV/Å or for 150 steps, whichever comes first. Each hop is first relaxed halfway along, in up to 5 of the roomiest ways past the atoms in between. Only hops that may bear on a barrier, and a few more, get a band, by one of those ways. Another way gets one only if its middle lies below that band's top, so a lower way can be missed. A band starts with 5 to 9 images between its ends, and has springs of 1 eV/Å² and the improved tangent. FIRE moves it to 0.3 eV/Å or for 25 steps, and then, with its top image climbing and looser limits for the others, to 0.04 eV/Å or for 80 steps. A band that passes a resting place is split there. A top image that hasn't settled is then moved on its own, by BFGS. A hop is given up if its ends relax to other places, if over 0.12 eV/Å is left on its top image, or if an atom jumps over 2.2 Å between images. In a larger cell BFGS relaxes each form and saddle to 0.01 eV/Å or for 110 steps, with a saddle kept from moving along its unstable mode, or along its band if none is found. It counts as lost there if its fastest atom's distance to one of its 4 nearest neighbours changes by over 0.3 Å. Any band still running 120 minutes into the search is stopped, and so is any relaxation at 180 minutes.", "Fixed settings of the denser bands in PET-MAD: up to 12 hops that still have no saddle, and may decide the easiest path or the barrier that was asked for, get such bands from two starts, and keep the lower. Those have 7 to 35 images between their ends, whatever number the run has set, and springs of 5 eV/Å². FIRE moves them whole for up to 250 steps, and only then do their top images climb, by BFGS. They are given up 220 minutes into the search, and in this potential the search's other two limits on time are 180 minutes longer than usual.", "Fixed settings of DFT's correction of a hop: it takes up to 10 quasi-Newton steps, which start from the potential's force constants and move no atom over 0.2 Å. They end once the next is predicted to change the energy by under 0.02 eV, or 0.06 after the last that is allowed, and that change is added. A saddle whose first forces reach 0.15 eV/Å (rms) is also tested by a step off it, if any step is left.", "The remaining notes are on the crystal's structure and ground state.", "The gap in r²SCAN is typically 20 to 30% too narrow, by our tests."], "structure": {"cell": {"a": 4.411, "c": 2.87}, "sites": [["Ge", "2a", 0, 0, 0], ["O", "4f", 0.306, 0.306, 0]], "relaxed_in": "r²SCAN", "starting_structure": "a calculated one from the Materials Project"}, "values": {"barrier_eV": 0.32, "path_crosses_the_crystal": "in all three directions", "hops_calculated_in_DFT": [{"between": "form A and form A", "atoms_move_by_Å": [2.57, 0.84], "saddle_above_the_lowest_form_eV": 0.32}], "neighbours_of_the_atom_that_moves_farthest": {"at_the_limiting_saddle": "2 Ge at 1.81 to 2.02 Å and 1 O at 1.45 Å", "nearest_other_atom_there": "O at 2.23 Å", "nearest_Ge_there_had_they_not_moved": "1.66 to 1.99 Å"}, "size_correction_in_the_barrier_eV": 0.01, "by_the_learned_potential_alone": {"barrier_eV": 0.29, "energies_along_the_limiting_hop_without_size_correction_eV": [0.0, 0.14, 0.27, 0.23, 0.21, 0.28, 0.23, 0.07, 0.0, 0.0, 0.26, 0.22, 0.0], "limiting_hop_bows_by_Å": 0.6}}, "ground_state": {"method": "r²SCAN", "program": "dft", "energy_above_hull_meV_per_atom": 0, "magnetic_order": "none"}, "notes_on_the_results": {"notes": ["As the potential relaxes it, without DFT, the interstitial can rest in several forms. Form A is at (0.21, 0.42, 0.18), with 1 Ge at 1.77 Å and 1 O at 1.45 Å. Form B, which is 0.22 eV higher, is at (0.10, 0.35, 0.00), with 1 Ge at 1.79 Å and 1 O at 1.41 Å.", "The path passes a resting place that DFT didn't calculate, and that the potential, on a structure that it alone relaxed, puts within 0.21 eV of the lowest form. If DFT had it lower than that form, the barrier would be higher by the difference. For the interstitial and the saddle, DFT's energy is that of a structure which the potential relaxed and DFT didn't, since DFT's forces on it were already small. The path that was followed crosses the crystal along a, or along a like direction in a separate row. With other hops, which only the potential followed here and puts no higher than the limiting one, a path crosses the crystal in all three directions.", "In the potential, and before any correction for the cell's size, the limiting hop has a resting place on the way, 0.28 eV below the saddle.", "The interstitial and the saddle were both started with a spin, and ended with none.", "On the potential's interstitial and saddle, r²SCAN found forces of 0.08 eV/Å (rms), for which the change from relaxing, under 0.02 eV, was only estimated.", "Of 40 candidate hops, the potential has a finished band for 24. The search dropped 12 of the 40 beforehand, for lying over about 5 eV halfway or for sliding to another resting place. With no correction for the cell's size, it has the limiting hop's top at 0.28 eV. The lowest hops that this calculation left to the potential are one from form A to form A, in which 2 atoms move together, by 0.84 and 0.84 Å, with its top at 0.03 eV; one from form A to form B, in which 2 atoms move together, by 0.92 and 0.84 Å, at 0.27 eV; one from form B to form B, in which 2 atoms move together, by 0.92 and 0.92 Å, at 0.27 eV. Those with no finished band include one from form B to form B, in which 2 atoms move, by 2.51 and 0.92 Å, whose roughly relaxed middle lies at 0.45 eV.", "Joining hops into one network in all three directions takes 0.32 eV, by a calculation that rests partly on structures which only the potential relaxed.", "In the supercell the potential has 0.28 eV for the saddle that limits its own easiest path, and on the same structures, with no atom moved, a second potential, PET-OMat, has 0.28 eV.", "The remaining notes are on the crystal's structure and ground state.", "The crystal's relaxation began in space group Pnnm with 6 atoms in the primitive cell, and ended within 0.03 Å of the higher symmetry of space group P4_2/mnm."]}, "run_times": {"this_property": ["The learned potential PET-MAD, relaxations and nudged elastic bands for an interstitial's hops, then single points of the smaller cell in PET-OMat (73 atoms, at least 24 paths, minima and saddles relaxed again with 289 atoms): 2.9 h on 16 vCPUs (Intel Xeon).", "The learned potential PET-MAD, finite-difference Hessian to precondition DFT's steps, 2 runs (73 atoms): 71 to 72 s each on 4 vCPUs (AMD EPYC).", "r²SCAN single point, 2 runs (73 atoms, 1 k-point, spin-polarised): 29 s each on 4 vCPUs (AMD EPYC).", "Together these used 47 vCPU-hours."]}}